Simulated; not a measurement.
{"formula": "Na2O", "space_group": "Fm-3m", "property": "the cohesive energy, and the share of it that comes from correlation", "method": {"name": "AFQMC on cohesion, starting from the crystal as relaxed in r²SCAN", "program": "Our DFT code; VASP 6.6.1", "as_run": ["Our DFT code calculated the energy by auxiliary-field quantum Monte Carlo (AFQMC) for the structure that r²SCAN relaxed, in a supercell of 12 atoms at one k-point, with a basis made from PBEsol's orbitals. VASP carried it to the infinite crystal by the random-phase approximation (RPA) on Hartree–Fock orbitals."], "by_quantity": ["cohesive energy: AFQMC"], "in_general": "Auxiliary-field quantum Monte Carlo (AFQMC), without a constraint, in a supercell of up to 168 electrons, carried to the infinite crystal by Hartree–Fock and the random-phase approximation (RPA). It leaves out vibrations and spin–orbit coupling. Our DFT code does the random walk, with harder atomic datasets than a ground state's, at their own cutoff. VASP gives Hartree–Fock and the RPA. Our own scripts choose the supercells, extrapolate in the basis and the k-mesh, and add the parts.", "caveats": ["The error is judged from tests against measurements, the walk's noise and the supercell's shape."]}, "notes": ["Our DFT code calculated the energy by auxiliary-field quantum Monte Carlo (AFQMC) for the structure that r²SCAN relaxed, in a supercell of 12 atoms at one k-point, with a basis made from PBEsol's orbitals. VASP carried it to the infinite crystal by the random-phase approximation (RPA) on Hartree–Fock orbitals.", "The error is judged from tests against measurements, the walk's noise and the supercell's shape. Much of it cancels between two forms of one formula, whose corrections have differed by about 0.02 eV per atom in our runs. The walk had 260 orbitals, and was carried to a complete basis by walking with more for each electron in a cell of 3 atoms."], "caution": "Some of these results are doubtful; see the notes after them.", "structure": {"cell": {"a": 5.498}, "sites": [["Na", "8c", 0.25, 0.25, 0.25], ["O", "4a", 0, 0, 0]], "relaxed_in": "r²SCAN", "starting_structure": "a measured one from the Crystallography Open Database"}, "values": {"cohesive_energy_by_AFQMC_in_eV_per_atom": 3.06, "correction_by_AFQMC_to_the_cohesive_energy_in_eV_per_atom": 0.04, "share_of_the_cohesive_energy_that_comes_from_correlation_in_%": 46}, "notes_on_the_results": {"notes": ["Cohesive energy by AFQMC: 3.06 ± 0.06 eV per atom, from free atoms that are calculated in the same way, without zero-point motion.", "r²SCAN itself gives 3.02 eV per atom, so the correction by AFQMC is 0.04 ± 0.06.", "That correction is no more than its error, so it doesn't settle whether the two methods disagree.", "On the same structure, Hartree–Fock gives 1.65 eV per atom, and with the RPA's correlation on its orbitals it gives 2.75. The walk adds 0.31 to that, since the RPA overstates the free atoms' correlation more than the crystal's. So correlation gives 46 ± 1% of the cohesive energy."], "on_the_method": {"uncertainty_of_the_calculation": {"cohesive energy": "0.06 eV per atom"}}}, "run_times": {"this_calculation": ["Our DFT code, PBEsol ground state (3 atoms, 80 k-points): 2 s on 4 vCPUs (AMD EPYC).", "Our DFT code, free-projection AFQMC energy with its PBEsol orbitals (12 atoms, 1 k-point, 80 correlated electrons, 260 orbitals, statistical error of 0.8 meV per atom): 9.2 min on 32 vCPUs (AMD EPYC).", "Our DFT code, free-projection AFQMC energy with its PBEsol orbitals, 3 runs (3 atoms, 1 k-point, 20 correlated electrons): from 42 s (65 orbitals, statistical error of 1.4 meV per atom) to 9.3 min (230 orbitals, statistical error of 1.9 meV per atom) on 16 vCPUs (Intel Xeon), summing to 12 min."]}}